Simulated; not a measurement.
{"formula": "Sr2ZnPdO5", "space_group": "Cmc2_1", "property": "Bader charges", "method": {"name": "r²SCAN, with Bader's analysis of the density", "program": "our DFT code", "known_error": "In our tests on over 100 crystals, our DFT code's and VASP's mean charges of an element differed by 0.01 e in the median, and by about 0.3 e at most, in perchlorates, where our DFT code's match a calculation with all the electrons."}, "notes": ["Sites are numbered by element in the order of the structure's list, and are given only where an element's atoms differ by 0.05 e or more.", "A Bader charge is not an oxidation state: in a salt it's usually smaller, and in an alloy it also counts how the atoms share the space.", "Our own script averages the atoms' charges, and gives any maximum of the density on a bond between two like atoms of a non-metal or metalloid to those atoms.", "The remaining notes are on the crystal's structure and ground state.", "The gap of an oxide of Zn, Cd, In or tetravalent Sn in r²SCAN is often half the real one."], "structure": {"cell": {"a": 3.28, "b": 14.184, "c": 10.296}, "sites": [["Sr", "4a", 0, 0.0998, 0], ["Sr", "4a", 0, 0.1297, 0.3717], ["Zn", "4a", 0, 0.4496, 0.2193], ["Pd", "4a", 0, 0.2174, 0.6521], ["O", "4a", 0, 0.0723, 0.6232], ["O", "4a", 0, 0.2745, 0.0289], ["O", "4a", 0, 0.2989, 0.2735], ["O", "4a", 0, 0.358, 0.678], ["O", "4a", 0, 0.4989, 0.3881]], "relaxed_in": "r²SCAN", "starting_structure": "a calculated one from the Alexandria database"}, "values": {"mean_charges_e": {"Sr": 1.6, "Zn": 1.24, "Pd": 1.36, "O": -1.16}, "charges_of_unlike_sites_e": {"O1": -1.18, "O2": -1.02, "O3": -1.0, "O4": -1.2, "O5": -1.39}, "mean_basin_volumes_Å3": {"Sr": 15.8, "Zn": 10.5, "Pd": 11.9, "O": 13.1}}, "ground_state": {"method": "r²SCAN", "program": "our DFT code", "energy_above_hull_meV_per_atom": 63, "magnetic_order": "none"}, "run_times": {"this_property": ["Our DFT code, r²SCAN single point with Bader charges (18 atoms, 180 k-points): 53 s on 4 vCPUs (AMD EPYC)."]}}